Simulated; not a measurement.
{"formula": "Ni2B", "space_group": "I4/mcm", "property": "optical response and colour of a metal", "method": {"name": "r²SCAN", "program": "dft", "known_error": "In our tests on 21 metals, its reflectance near 633 nm missed the measured one by 4 percentage points in the median, but by 19 to 28 in copper, TiN and AuAl₂, and in an earlier test by 38 in VN."}, "notes": ["The spectrum is that of independent particles, without local fields or spin–orbit coupling. The free electrons' damping isn't calculated, but taken as 0.1 eV. The transitions between bands are smeared by 0.1 eV, and their lifetimes, which would smooth peaks and dips, are left out.", "A reflectance is a flat surface's at normal incidence, and the colour is that of its mirror reflection in daylight. They and ε are means over polarisations. The film is free-standing and has that mean ε, and the sunlight is AM1.5G. The sphere is far smaller than the wavelength, and a value for a range is a mean over photon energy. The dip is the lowest clear local minimum from 390 to 750 nm, and its place is only rough.", "The lowest plasmon is taken as the first energy at which ε₁ rises through zero with an ε₂ under 2, or under 5 if that zero is sharp. The strongest peak of energy loss can lie far higher. Over 8 eV ε₁ often grazes zero, so the plasmon can be many eV wide, and another zero could have counted. Its energy hasn't been tested against measurement."], "caution": "The crystal's structure or ground state is in some doubt; see the notes after the results.", "values": {"unscreened_plasma_energy_of_free_electrons_eV": 5.07, "least_unscreened_plasma_energy_over_polarisations_eV": 4.7, "polarisation_of_plasmon_and_onset": "along c", "lowest_plasmon_eV": 9.81, "interband_onset_eV": null, "reflectance_percent": {"450 nm": 60, "550 nm": 53, "633 nm": 54, "650 nm": 54}, "permittivity_at_633_nm": {"ε1": 1.6, "ε2": 21}, "dip_in_reflectance": {"wavelength_nm": 580, "reflectance_percent": 53}, "interband_ε2": {"0.5 eV": 39, "0.75 eV": 27, "1 eV": 29, "1.25 eV": 26, "1.5 eV": 22, "2 eV": 21, "3 eV": 12, "5 eV": 7.7}, "colour_CIELAB": {"L*": 78, "a*": 1, "b*": -4, "C*": 5}, "sunlight_absorbed_by_an_opaque_piece_percent": 41, "daylight_through_a_10_nm_film_percent": 20, "width_of_hyperbolic_range_eV": 0.0, "absorption_of_a_small_sphere_in_water_um2_per_um3": {"400 to 700 nm": 15, "700 to 1350 nm": 5.9}, "mean_interband_ε2_from_800_to_2500_nm": 27}, "structure": {"cell": {"a": 4.927, "c": 4.215}, "sites": [["Ni", "8h", 0.169, 0.669, 0], ["B", "4a", 0, 0, 0.25]], "relaxed_in": "r²SCAN", "starting_structure": "a measured one from the Crystallography Open Database"}, "ground_state": {"method": "r²SCAN", "program": "dft", "energy_above_hull_meV_per_atom": 0, "magnetic_order": "none"}, "notes_on_the_results": {"notes": ["The free electrons' plasma energy is 5.07 eV (4.7 across c and 5.7 along c). The plasmon is given for light polarised along c, where the crystal conducts best. That polarisation's ε₁ first rises through zero at 2.05 eV, but with an ε₂ of 13 that is too damped to count as a plasmon. The lowest zero that is sharp, or has little loss, is the plasmon at 9.81 eV.", "For light polarised along c, the ε₂ of the transitions between bands is already over 1 at 0.3 eV, the lowest energy that is looked at, so no onset is given. A clear window, in which it stays under 1 just above the plasmon, is looked for only where the plasmon lies under 5 eV.", "At 633 nm, by axis, ε is 3.1 + 25i across c and −1.4 + 14i along c. Depending on the polarisation, it reflects 55% across c and 50% along c, a contrast of 6 points by the unrounded values.", "The absorption of a small sphere of it in water has no strong, clear peak between 0.5 and 5 eV, but rises to 47 μm² per μm³ by 5 eV. The sphere's plasmon needs ε₁ near −3.5 and a small ε₂.", "From 4.67 eV to 6.93 eV, ε₁ is negative for one polarisation and positive for another, and that is the widest of several such stretches. But to count as hyperbolic it has to be larger in size than ε₂ in both, and no such range is 0.05 eV wide. Within that stretch it comes nearest at 5.32 eV, where ε is −2.1 + 7.3i across c and 5.0 + 7.0i along c.", "The remaining notes are on the crystal's structure and ground state.", "Learned potentials relaxed some other structures of this formula and put them higher, and DFT didn't calculate them, so one may still be lower."]}, "run_times": {"this_property": ["r²SCAN single point with independent-particle optics (6 atoms, 11×11×11 k-mesh, 39 empty bands): 7.6 min on 4 vCPUs (Intel Xeon)."]}}